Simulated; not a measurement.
{"series": "Scattering at CuAl2(110), ending in Al that lies 1.35 Å above the next layer, of Al (cut 1), with about 8 annealed adsorbed atoms on each nm²", "what_changes": "the element", "about": "These values are gathered from the members' own records, and the series may have further members that aren't given here. A pair of members is compared in the methods that have both. The methods disagree on it if two put it in opposite orders, each by more than any stated margin, and it's otherwise too close to tell if one is within that margin. Signs are counted likewise. A percentage is null where the mean size is within the margin. Agreement between methods doesn't show that they're right.", "quantities": [{"quantity": "drift_lost", "methods_and_checks": ["Plane-wave PAW DFT in the DFT code gave the probabilities with which the face reflects each Bloch state at the Fermi level of a half-infinite crystal into each other one. Boltzmann's equation then gave what that costs a current along the face, with the crystal's own band velocities and one mean free path for all states. Nothing is fitted. Structures were relaxed in r²SCAN (with rVV10 under a sheet), in cells about 1 nm wide, but for steps and ordered layers. A learned potential first relaxed any defects and roughness, and annealed or melted any cover that was laid at random, which may have ordered. All methods share those structures. Faces and their endings were chosen by their geometry, and not by their energies. drift_lost is 0 for a face that keeps every electron's velocity along it, and 1 for a diffuse one, and it passes 1 where electrons are turned back. One minus it is the specularity that gives a thick film the same resistivity under Fuchs' boundary condition on this crystal's own Fermi surface. That isn't the one that the free-electron formula would fit, nor the share that keeps its wavevector. The added resistivity times the thickness is for one such face on a film that is much thicker than the mean free path, and doesn't depend on that path. Both are means over the current's directions in the face, unless one is named. A point defect's cross-section is the rise in drift_lost over the flat bare face's, times the area for each defect. The atoms are frozen. Left out are roughness on scales beyond the cell, any conduction by surface states or by a covering layer itself, collisions while an electron lingers at the face, and a thin film's own quantised bands. This method missed its lab check. The main method differed from 14 measured rises in resistivity of thin single-crystal films, of 6 elemental metals, by a factor of 1.8 on average (all too low), with a guessed roughness or cover and the other face diffuse. In the one magnet it was over fourfold too low. It differed from 12 measured effects of covering or roughening a face by a factor of 2.0 on average, and on differences between one metal's covers did hardly better than predicting none. Nearly all of those measurements are from one laboratory. No compound has a firm check. Earlier calculations of scattering at faces missed too. For adsorbates in eight small cells, a cutoff of 570 eV, a thicker slab and a denser self-consistent mesh each moved drift_lost by at most 1.5%, four times the summed k-points by at most 3% (but one bare face's by 7%), and a deeper and finer relaxation by at most 6%. Cells 1.5 times as wide moved it by at most 3% for four rough faces and by +13% for an oxidised one, and raised four lone adsorbates' cross-sections by 0 to 23%. A smearing of 0.2 eV can itself change a face's reflections. Quantum wave packets, in tight-binding models fitted to DFT, were run on wide unrelaxed films 4 to 10 nm thick, with a lifetime of 15 fs. Their rise over the bulk's resistivity was the following multiple of this model's for the same finite film: 1.07 to 1.4 for rough Cu(111) and Cu(100), 1.4 to 1.6 for rough Rh(111), 1.6 to 2.4 for rough Mo(100), 0.8 to 0.9 for flat Cu(111), 1.2 to 1.3 for flat Rh(111), and 1.6 to 1.9 for flat Mo(100). On flat Cu(100) they gave a rise of 2 to 4%, where this model gives under 0.5%."], "members": [{"member": "flat and bare", "r²SCAN": 0.386, "PBEsol": 0.377, "LAK": 0.391}, {"member": "about 8 C atoms on each nm², laid at random and annealed", "note": "Its two samples' drift_lost differs by 0.08.", "r²SCAN": 0.897, "PBEsol": 0.903, "LAK": 0.886}, {"member": "about 8 F atoms on each nm², laid at random and annealed", "note": "Its two samples' drift_lost differs by 0.06.", "r²SCAN": 0.71, "PBEsol": 0.701, "LAK": 0.707}, {"member": "about 8 H atoms on each nm², laid at random and annealed", "r²SCAN": 0.806, "PBEsol": 0.807, "LAK": 0.798}, {"member": "about 8 N atoms on each nm², laid at random and annealed", "r²SCAN": 0.919, "PBEsol": 0.923, "LAK": 0.911}, {"member": "about 8 O atoms on each nm², laid at random and annealed", "r²SCAN": 0.759, "PBEsol": 0.75, "LAK": 0.763}], "agreement": {"margin": 0.02, "all methods": {"on_each_member's_sign": {"agree": 6, "disagree": 0}, "on_each_pair's_order": {"agree": 14, "disagree": 0, "too_close_to_tell": 1}}, "PBEsol against r²SCAN": {"on_each_member's_sign": {"agree": 6, "disagree": 0}, "on_each_pair's_order": {"agree": 14, "disagree": 0, "too_close_to_tell": 1}, "mean_difference": -0.00267, "mean_absolute_difference_as_percent_of_the_mean_size": 0.8, "mean_absolute_difference_in_changes_between_members_as_percent_of_their_mean_size": 3.8}, "LAK against r²SCAN": {"on_each_member's_sign": {"agree": 6, "disagree": 0}, "on_each_pair's_order": {"agree": 15, "disagree": 0}, "mean_difference": -0.0035, "mean_absolute_difference_as_percent_of_the_mean_size": 0.9, "mean_absolute_difference_in_changes_between_members_as_percent_of_their_mean_size": 3.7}}}]}